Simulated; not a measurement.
{"formula": "SrPd4Si4", "space_group": "I4/m", "property": "Bader charges", "method": {"name": "r²SCAN, with Bader's analysis of the density", "program": "our DFT code", "known_error": "In our tests on over 100 crystals, our DFT code's and VASP's mean charges of an element differed by 0.01 e in the median, and by about 0.3 e at most, in perchlorates, where our DFT code's match a calculation with all the electrons."}, "notes": ["A Bader charge is not an oxidation state: in a salt it's usually smaller, and in an alloy it also counts how the atoms share the space.", "Our own script averages the atoms' charges, and gives any maximum of the density on a bond between two like atoms of a non-metal or metalloid to those atoms.", "Electrons between the atoms, as in an electride, count as an atom's unless the density has a maximum there."], "structure": {"cell": {"a": 8.35, "c": 4.597}, "sites": [["Sr", "2a", 0, 0, 0], ["Pd", "8h", 0.19, 0.3331, 0], ["Si", "8h", 0.1119, 0.6134, 0]], "relaxed_in": "r²SCAN", "starting_structure": "a calculated one from the Alexandria database"}, "values": {"mean_charges_e": {"Sr": 1.47, "Pd": -0.94, "Si": 0.57}, "mean_basin_volumes_Å3": {"Sr": 20.1, "Pd": 21.7, "Si": 13.4}}, "ground_state": {"method": "r²SCAN", "program": "our DFT code", "energy_above_hull_meV_per_atom": 14, "magnetic_order": "none"}, "run_times": {"this_property": ["Our DFT code, r²SCAN single point with Bader charges (9 atoms, 648 k-points): 29 s on 4 vCPUs (AMD EPYC)."]}}